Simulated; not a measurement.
{"formula": "K3NpMo2O10", "space_group": "P-1", "property": "relaxed structure and formation energy", "method": {"name": "r²SCAN+U (U = 1 eV on Np and 2.7 eV on Mo)", "program": "dft", "known_error": "On 18 oxides and halides of Np and Pu in our tests, each left out of the fit of its elements' energies, it missed measured formation enthalpies by 0.04 eV per atom on average, but, partly against estimated enthalpies, it put some halides 0.05 to 0.27 too low."}, "notes": ["The values with spin–orbit coupling rest on a further run, with no atom moved and the spins started along c. All the others leave it out.", "The hull is built from a list of measured and predicted phases of these elements, in the same method. Most of those were relaxed by a learned potential and then loosely by DFT, which in a few left the potential's cell as it was.", "The energies of the metals with a U, and of O₂, F₂ and Cl₂, each have a shift that is fitted to measured formation enthalpies.", "A label such as K1 counts that element's sites, in the structure's order.", "The formation energy is relative to bcc K, Np's fitted energy, Mo's fitted energy and O₂'s fitted energy.", "Our list of phases has no other structure of this formula, so none was compared.", "The moments on neptunium are the spins alone, without the orbital moment, which opposes the spin and is usually as large or larger. The real moments on neptunium, and their order, may be quite different, or they may vanish.", "Neptunium has no stable isotope, so this crystal is radioactive.", "The formation energy isn't corrected for spin–orbit coupling.", "In our tests on NpO₂ and PuO₂, the gap in r²SCAN+U was 0.9 to 1.4 eV too narrow (against the measured gaps in McCleskey et al., J. Appl. Phys. 113, 013515, 2013).", "With spin–orbit coupling a gap in r²SCAN+U is usually too narrow, so it needn't be nearer the real one than the gap without.", "r²SCAN+U can choose the wrong magnetic order, or give one to a crystal that really has none."], "caution": "Some of these results are doubtful; see the notes after them.", "structure": {"cell": {"a": 7.388, "b": 7.91, "c": 10.314, "alpha": 91.33, "beta": 94.62, "gamma": 109.39}, "sites": [["K", "2i", 0.2124, 0.341, 0.2315], ["K", "2i", 0.2679, 0.6224, 0.5956], ["K", "2i", 0.2791, 0.117, 0.9305], ["Np", "2i", 0.1414, 0.7968, 0.2615], ["Mo", "2i", 0.251, 0.6112, 0.9383], ["Mo", "2i", 0.3029, 0.1279, 0.5738], ["O", "2i", 0.0869, 0.3834, 0.9233], ["O", "2i", 0.0987, 0.5865, 0.3465], ["O", "2i", 0.1744, 0.1935, 0.6938], ["O", "2i", 0.1649, 0.7571, 0.8461], ["O", "2i", 0.1657, 0.9216, 0.4892], ["O", "2i", 0.1711, 1.0006, 0.1713], ["O", "2i", 0.3191, 0.694, 0.1043], ["O", "2i", 0.367, 0.2985, 0.4643], ["O", "2i", 0.4623, 0.6153, 0.8724], ["O", "2i", 0.4853, 0.8968, 0.3484]], "relaxed_in": "r²SCAN+U (U = 1 eV on Np and 2.7 eV on Mo)", "before_relaxation": {"source": "a calculated one from the Materials Project", "space_group": "P-1", "cell": {"a": 7.494, "b": 8.075, "c": 10.459, "alpha": 91.98, "beta": 94.27, "gamma": 109.09}, "sites": [["K", "2i", 0.2122, 0.3372, 0.2341], ["K", "2i", 0.2665, 0.618, 0.593], ["K", "2i", 0.2808, 0.1143, 0.9281], ["Np", "2i", 0.1445, 0.7964, 0.2604], ["Mo", "2i", 0.2496, 0.6089, 0.9358], ["Mo", "2i", 0.3029, 0.1291, 0.5749], ["O", "2i", 0.0868, 0.3821, 0.9186], ["O", "2i", 0.1008, 0.589, 0.3454], ["O", "2i", 0.1633, 0.1858, 0.6932], ["O", "2i", 0.1632, 0.754, 0.8444], ["O", "2i", 0.1754, 0.9249, 0.4845], ["O", "2i", 0.1763, 0.9979, 0.171], ["O", "2i", 0.3157, 0.6926, 0.1026], ["O", "2i", 0.3671, 0.3015, 0.4683], ["O", "2i", 0.4619, 0.6133, 0.8693], ["O", "2i", 0.4853, 0.8905, 0.3433]]}}, "values": {"formation_energy_eV_per_atom": -2.426, "energy_above_hull_meV_per_atom": 0, "band_gap_eV": 2.79, "gap_is_direct": true, "least_direct_gap_eV": 2.79, "density_g_per_cm3": 4.14, "volume_Å3_per_atom": 17.68, "magnetic_order": "antiferromagnetic", "kind_of_order_is_decided_in_this_method": false, "net_moment_μB_per_formula_unit": 0.0, "band_gap_with_spin_orbit_eV": 2.6, "dimensions_of_bonding": 3, "is_polar": false, "nearest_neighbours_Å": {"Mo–O": 1.74, "Np–O": 1.84, "K–O": 2.63}, "neighbours": {"K1": "7 O at 2.63 to 3.29 Å [1 more O at 3.87 Å]", "K2": "9 O at 2.69 to 3.52 Å [1 more O at 3.64 Å]", "K3": "7 O at 2.65 to 3.22 Å [1 more O at 3.50 Å]", "Np": "7 O (2 at 1.84 and 5 at 2.44 to 2.50 Å, the nearest two 177° apart) [distorted NpO₇ pentagonal bipyramid]", "Mo1 and Mo2": "4 O at 1.74 to 1.80 Å [MoO₄ tetrahedron, angles 105 to 113°]", "O1 and O3": "1 Mo at 1.79 to 1.80 Å, 1 Np at 2.44 to 2.50 Å and 2 K (1 at 2.65 to 2.90 and 1 at 3.29 to 3.42 Å)", "O2": "1 Np at 1.84 Å and 3 K (1 at 2.65, 1 at 2.73 and 1 at 2.79 Å)", "O4": "1 Mo at 1.76 Å and 3 K (1 at 2.68, 1 at 2.78 and 1 at 3.02 Å)", "O5": "1 Mo at 1.77 Å, 1 Np at 2.50 Å and 1 K at 2.92 Å", "O6": "1 Np at 1.84 Å and 3 K (1 at 2.66, 1 at 2.76 and 1 at 3.22 Å)", "O7": "1 Mo at 1.79 Å, 1 Np at 2.45 Å and 2 K at 2.90 and 3.00 Å", "O8": "1 Mo at 1.75 Å and 3 K (1 at 2.65, 1 at 2.69 and 1 at 3.19 Å)", "O9": "1 Mo at 1.74 Å and 3 K (1 at 2.63, 1 at 2.96 and 1 at 3.10 Å)", "O10": "1 Mo at 1.77 Å and 1 Np at 2.48 Å"}, "shortest_distances_of_other_pairs_Å": {"K–Mo": 3.55, "K–K": 3.69, "K–Np": 3.81, "Np–Mo": 3.86, "Mo–Mo": 3.87}, "lowest_mixture_of_other_formulas": [{"formula": "K2Mo2O7", "space_group": "P-1", "share_of_atoms": 0.516, "formation_energy_eV_per_atom": -2.135, "structure_is_from": "the Materials Project"}, {"formula": "K2MoO4", "space_group": "C2/m", "share_of_atoms": 0.219, "formation_energy_eV_per_atom": -2.199, "structure_is_from": "the Materials Project"}, {"formula": "K2Np2O7", "space_group": "Imma", "share_of_atoms": 0.172, "formation_energy_eV_per_atom": -2.816, "structure_is_from": "Alexandria"}, {"formula": "NpO2", "space_group": "Fm-3m", "share_of_atoms": 0.094, "formation_energy_eV_per_atom": -3.662, "structure_is_from": "the Materials Project"}], "energy_above_that_mixture_meV_per_atom": -17}, "notes_on_the_results": {"notes": ["DFT reaches this structure both by itself and after a learned potential has taken the relaxation's first steps. No distortion of lower symmetry was looked for, except any that an order of spins or orbitals brings, so the crystal may be unstable against one.", "The lowest orders that were compared lie within 1 meV per magnetic atom of each other, so in this method the crystal would order only below about 10 K, if at all, unless other pairs of spins couple more strongly.", "The relaxed crystal is itself among the listed phases, one from the Materials Project, and the Materials Project or the COD lists a sample in its space group.", "The magnetic order is undecided, since the lowest states are too close to rank with confidence.", "The gap depends on the order: in r²SCAN+U and on the same k-points, another state, with a net moment of 2.0 μB per formula unit, has a gap that is 0.05 eV narrower.", "Occupations of the f and d shells' natural orbitals, out of 1 for each spin, with U = 2.7 eV on Mo and 1 eV on Np: Np, majority 0.99 × 2, 0.55, 0.21 × 2, 0.03 × 2 and minority 0.45, 0.16 × 2, 0.03 × 2, 0.01 × 2; Mo1, 0.41 × 2, 0.40 × 2, 0.39 in both spins; Mo2, 0.41, 0.40 × 2, 0.39 × 2 in both spins. These 5f orbitals are found without spin–orbit coupling, which would mix them, so the real states are combinations of them.", "The electrons with a U may settle in several states, and this is the lowest that a search found in this cell.", "The band gap is direct, at Γ. The valence bands are as high at the zone-boundary point k = (0, 0.5, −0.5), to within 0.01 eV. Here k is in the reciprocal axes of the conventional cell."]}, "run_times": {"relaxation_and_ground_state": ["The learned potential PET-OMat, first guess at the structure, which DFT may not use (32 atoms): 15 s on 4 vCPUs (Intel Xeon).", "r²SCAN+U single point, 31 runs: from 14 s (32 atoms, 18 k-points, light settings) to 3.1 min (32 atoms, 18 k-points, spin-polarised) on 16 vCPUs (AMD EPYC), summing to 32 min.", "r²SCAN+U single point, 2 runs (32 atoms, 75 k-points, spin-polarised): 4.8 to 7.9 min each on 32 vCPUs (AMD EPYC).", "r²SCAN+U search for the lowest filling of the orbitals, 3 runs (32 atoms, 6 k-points, spin-polarised, light settings): 3.0 to 11 min each on 4 vCPUs (AMD EPYC), summing to 20 min.", "r²SCAN+U relaxation, 2 runs (32 atoms, spin-polarised): 2.8 min (12 k-points, 7 steps) and 8.4 min (18 k-points, 12 steps) on 16 vCPUs (AMD EPYC).", "r²SCAN+U single point with band energies, 3 runs (32 atoms, spin-polarised): from 78 s (12 k-points, bands at 14 k-points) to 7.0 min (75 k-points, bands at 88 k-points) on 16 vCPUs (AMD EPYC), summing to 12 min.", "r²SCAN+U+SOC single point with band energies (32 atoms, 12 k-points, bands at 14 k-points): 7.6 min on 16 vCPUs (AMD EPYC).", "r²SCAN+U+SOC single point with band energies (32 atoms, 12 k-points, with a search for the band edges over many further k-points): 56 min on 32 vCPUs (AMD EPYC).", "Together these used 55 vCPU-hours."]}}